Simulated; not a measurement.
{"formula": "NiRh4Pt7", "space_group": "P-3m1", "property": "relaxed structure and formation energy", "method": {"name": "r²SCAN", "program": "dft", "known_error": "On magnetic metals in our tests, it missed measured formation enthalpies by 0.08 eV per atom and volumes by 2% on average. Its competing phases and elements may have used any of our builds. Put on one zero, their energies agreed within 0.13 meV per atom in nine of ten, but about one magnetic run in fifty ended in another state."}, "notes": ["A learned potential took the relaxation's first steps, and DFT finished it. No distortion of lower symmetry was looked for, except any that an order of spins or orbitals brings, so the crystal may be unstable against one.", "The values with spin–orbit coupling rest on a further run, with no atom moved and the spins started along c. All the others leave it out.", "The hull is built from a list of measured and predicted phases of these elements, in the same method. Most of those were relaxed by a learned potential and then loosely by DFT, which in a few left the potential's cell as it was.", "In our tests the cohesive energies of 22 transition metals missed by 0.4 eV per atom on average, and a compound carries its elements' errors in proportion.", "The states at the Fermi level are averaged over about 0.1 eV.", "A label such as Rh1 counts that element's sites, in the structure's order.", "The formation energy is relative to ferromagnetic fcc Ni, fcc Rh and fcc Pt.", "Our list of phases has no other structure of this formula, so none was compared.", "The magnetic orders were compared without spin–orbit coupling, which is strong on Rh, and can change which is lowest.", "r²SCAN can give a metal moments that are too large, or that the real one lacks, and can choose the wrong order."], "caution": "Some of these results are doubtful; see the notes after them.", "values": {"formation_energy_eV_per_atom": -0.02, "energy_above_hull_meV_per_atom": 33, "cohesive_energy_eV_per_atom": 5.53, "band_gap_eV": 0.0, "states_at_fermi_level_per_eV_per_atom": 1.41, "unenhanced_sommerfeld_coefficient_mJ_per_K2_per_mol_of_atoms": 3.32, "density_g_per_cm3": 17.49, "volume_Å3_per_atom": 14.53, "magnetic_order": "ferromagnetic", "kind_of_order_is_decided_in_this_method": false, "net_moment_μB_per_formula_unit": 4.2, "formation_energy_with_spin_orbit_eV_per_atom": -0.02, "band_gap_with_spin_orbit_eV": 0.0, "states_at_fermi_level_with_spin_orbit_per_eV_per_atom": 1.41, "dimensions_of_bonding": 3, "is_polar": false, "nearest_neighbours_Å": {"Ni–Pt": 2.61, "Rh–Pt": 2.72}, "neighbours": {"Ni": "6 Pt at 2.61 Å and 6 Ni at 2.74 Å [cuboctahedron]", "Rh1": "6 Pt (3 at 2.73 and 3 at 2.78 Å) and 6 Rh at 2.74 Å [cuboctahedron]", "Rh2": "6 Pt (3 at 2.72 and 3 at 2.74 Å) and 6 Rh at 2.74 Å [cuboctahedron]", "Pt1": "6 Rh at 2.72 Å and 6 Pt at 2.74 Å [cuboctahedron]", "Pt2 and Pt3": "3 Rh at 2.73 to 2.74 Å and 9 Pt at 2.74 to 2.83 Å [cuboctahedron]", "Pt4": "3 Ni at 2.61 Å, 6 Pt at 2.74 Å and 3 Rh at 2.78 Å [cuboctahedron]"}, "lowest_mixture_of_other_formulas": [{"formula": "RhPt", "space_group": "I4_1/amd", "share_of_atoms": 0.667, "formation_energy_eV_per_atom": -0.029, "structure_is_from": "Alexandria"}, {"formula": "Ni2Pt7", "space_group": "P-31m", "share_of_atoms": 0.25, "formation_energy_eV_per_atom": -0.093, "structure_is_from": "Alexandria"}, {"formula": "NiPt2", "space_group": "I4/mmm", "share_of_atoms": 0.083, "formation_energy_eV_per_atom": -0.125, "structure_is_from": "Alexandria"}], "energy_above_that_mixture_meV_per_atom": 33}, "structure": {"cell": {"a": 2.743, "c": 26.751}, "sites": [["Ni", "1a", 0, 0, 0], ["Rh", "2d", "1/3", "2/3", 0.163], ["Rh", "2d", "1/3", "2/3", 0.4173], ["Pt", "1b", 0, 0, 0.5], ["Pt", "2c", 0, 0, 0.2461], ["Pt", "2d", "1/3", "2/3", 0.6662], ["Pt", "2d", "1/3", "2/3", 0.9224]], "relaxed_in": "r²SCAN", "before_relaxation": {"source": "a calculated one from the Alexandria database", "space_group": "P-3m1", "cell": {"a": 2.772, "c": 26.87}, "sites": [["Ni", "1a", 0, 0, 0], ["Rh", "2d", "1/3", "2/3", 0.1616], ["Rh", "2d", "1/3", "2/3", 0.4164], ["Pt", "1b", 0, 0, 0.5], ["Pt", "2c", 0, 0, 0.2452], ["Pt", "2d", "1/3", "2/3", 0.6673], ["Pt", "2d", "1/3", "2/3", 0.9227]]}}, "notes_on_the_results": {"notes": ["The magnetic order is undecided, since the lowest states are too close to rank with confidence."]}, "run_times": {"relaxation_and_ground_state": ["The learned potential PET-OMat, first guess at the structure, which DFT may not use (12 atoms): 8 s on 4 vCPUs (Intel Xeon).", "r²SCAN single point, 17 runs (12 atoms): from 13 s (225 k-points, light settings) to 2.0 min (225 k-points, spin-polarised, light settings) on 4 vCPUs (Intel Xeon), summing to 15 min.", "r²SCAN single point, 8 runs (spin-polarised): from 11 s (12 atoms, 392 k-points, light settings) to 6.0 min (24 atoms, 324 k-points) on 16 vCPUs, summing to 18 min.", "r²SCAN relaxation, 6 runs (spin-polarised): from 20 s (12 atoms, 392 k-points, 5 steps) to 3.5 min (12 atoms, 648 k-points, 5 steps) on 16 vCPUs, summing to 9.6 min.", "r²SCAN single point, 6 runs (spin-polarised, light settings): from 73 s to 3.2 min (both of those: 24 atoms, 196 k-points) on 16 vCPUs, summing to 14 min.", "r²SCAN single point with band energies (12 atoms, 648 k-points, bands at 122 k-points, spin-polarised): 62 s on 16 vCPUs (Intel Xeon).", "r²SCAN single point with density of states (12 atoms, 144 k-points, 1,152-point k-mesh for the density of states, spin-polarised): 12 s on 16 vCPUs (AMD EPYC).", "r²SCAN+SOC single point with density of states (12 atoms, 144 k-points, 1,152-point k-mesh for the density of states): 1.9 min on 16 vCPUs (Intel Xeon).", "Together these used 13 vCPU-hours."]}}